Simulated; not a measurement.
{"formula": "SrAgZn2Sn", "space_group": "Imm2", "property": "electric field gradients and quadrupole couplings", "method": {"name": "r²SCAN", "program": "dft", "known_error": "In our tests on 74 crystals, 83 quadrupole couplings of various elements lay typically 10% from the measured ones, and within 25% four times in five, though small ones can be far off."}, "notes": ["The gradients are for atoms at rest. Vzz is the tensor's principal value of largest size. A coupling is the size of eQVzz/h, for the isotope's tabulated quadrupole moment Q (Stone, IAEA, INDC(NDS)-0833, 2021). A site's number counts its element's sites in the structure's order.", "Spin–orbit coupling is left out, which can move the gradients at and beside Sn. In our tests it moved some heavy elements' by next to nothing, and Bi's in Bi₂Se₃ by over half."], "caution": "Some of these results are doubtful; see the notes after them.", "values": {"sites": {"Sr": {"Vzz_1e21_V_per_m2": 1.71, "asymmetry": 0.18, "isotope": "87Sr", "quadrupole_coupling_size_MHz": 12.6, "highest_NQR_line_MHz": 2.1}, "Ag": {"Vzz_1e21_V_per_m2": -2.96, "asymmetry": 0.53}, "Zn1": {"Vzz_1e21_V_per_m2": -0.43, "asymmetry": 0.36, "Vzz_axis": "along b", "isotope": "67Zn", "quadrupole_coupling_size_MHz": 1.26, "highest_NQR_line_MHz": 0.368}, "Zn2": {"Vzz_1e21_V_per_m2": 1.08, "asymmetry": 0.23, "Vzz_axis": "along b", "isotope": "67Zn", "quadrupole_coupling_size_MHz": 3.2, "highest_NQR_line_MHz": 0.949}, "Sn": {"Vzz_1e21_V_per_m2": 9.53, "asymmetry": 0.18}}}, "structure": {"cell": {"a": 4.539, "b": 4.607, "c": 10.913}, "sites": [["Sr", "2a", 0, 0, 0], ["Ag", "2b", 0, 0.5, 0.2425], ["Zn", "2a", 0, 0, 0.6252], ["Zn", "2b", 0, 0.5, 0.7392], ["Sn", "2a", 0, 0, 0.3804]], "relaxed_in": "r²SCAN", "starting_structure": "a calculated one from the Alexandria database"}, "ground_state": {"method": "r²SCAN", "program": "dft", "energy_above_hull_meV_per_atom": 78, "magnetic_order": "none"}, "notes_on_the_results": {"notes": ["At Zn1, a coarser mesh of k-points changes the gradient by 10%.", "At Sr, Ag and Sn, a coarser mesh of k-points may change the gradient by up to a quarter, or by 0.04 × 10²¹ V/m² where it is small."]}, "run_times": {"this_property": ["r²SCAN single point with electric field gradients (5 atoms, 3,888 k-points): 25 s on 16 vCPUs (AMD EPYC).", "r²SCAN single point with electric field gradients (5 atoms, 1,600 k-points): 43 s on 4 vCPUs (AMD EPYC).", "Together these used 9.5 vCPU-minutes."]}}